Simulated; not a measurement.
{"formula": "Sc6PdGa3", "space_group": "P2_1/m", "property": "relaxed structure and formation energy", "method": {"name": "r²SCAN", "program": "dft", "known_error": "On alloys and other crystals with few anions or none in our tests, it missed measured formation enthalpies by 0.05 eV per atom and volumes by 1.5% on average. Its competing phases and elements may have used any of our builds. Put on one zero, their energies agreed within 0.13 meV per atom in nine of ten, but about one magnetic run in fifty ended in another state."}, "notes": ["A learned potential took the relaxation's first steps, and DFT finished it. No distortion of lower symmetry was looked for, except any that an order of spins or orbitals brings, so the crystal may be unstable against one.", "The hull is built from a list of measured and predicted phases of these elements, in the same method. Most of those were relaxed by a learned potential and then loosely by DFT, which in a few left the potential's cell as it was.", "In our tests the cohesive energies of 22 transition metals missed by 0.4 eV per atom on average, and a compound carries its elements' errors in proportion.", "The states at the Fermi level are averaged over about 0.1 eV.", "A label such as Sc1 counts that element's sites, in the structure's order.", "The formation energy is relative to hcp Sc (ferromagnetic in r²SCAN, unlike the real metal; the moments lower that metal by about 40 meV per Sc atom), fcc Pd (ferromagnetic in r²SCAN, unlike the real metal; the moments lower that metal by about 10 meV per Pd atom) and α-Ga.", "Our list of phases has no other structure of this formula, so none was compared.", "r²SCAN can give a metal moments that are too large, or that the real one lacks, and can choose the wrong order."], "caution": "Some of these results are doubtful; see the notes after them.", "values": {"formation_energy_eV_per_atom": -0.572, "energy_above_hull_meV_per_atom": 101, "cohesive_energy_eV_per_atom": 4.25, "band_gap_eV": 0.0, "states_at_fermi_level_per_eV_per_atom": 0.76, "unenhanced_sommerfeld_coefficient_mJ_per_K2_per_mol_of_atoms": 1.79, "density_g_per_cm3": 4.95, "volume_Å3_per_atom": 19.63, "magnetic_order": "ferromagnetic", "kind_of_order_is_decided_in_this_method": false, "net_moment_μB_per_formula_unit": 1.57, "dimensions_of_bonding": 3, "is_polar": false, "nearest_neighbours_Å": {"Sc–Pd": 2.72, "Sc–Ga": 2.75, "Sc–Sc": 2.98}, "neighbours": {"Sc1": "7 Ga at 2.83 to 3.29 Å and 5 Sc at 3.09 to 3.32 Å", "Sc2": "4 Ga (1 at 2.82, 1 at 3.01 and 2 at 3.06 Å), 3 Pd (2 at 2.87 and 1 at 2.97 Å) and 7 Sc at 3.25 to 3.38 Å", "Sc3": "8 Sc at 2.98 to 3.29 Å and 4 Ga (2 at 2.98, 1 at 3.03 and 1 at 3.37 Å)", "Sc4": "1 Pd at 2.72 Å, 4 Ga (1 at 2.75, 2 at 2.86 and 1 at 3.17 Å) and 7 Sc (6 at 2.98 to 3.16 and 1 at 3.68 Å) [distorted anticuboctahedron]", "Sc5": "3 Pd (1 at 2.84 and 2 at 2.95 Å), 4 Ga (1 at 2.95, 2 at 2.99 and 1 at 3.37 Å) and 7 Sc at 3.16 to 3.36 Å", "Sc6": "1 Pd at 2.78 Å, 5 Ga at 2.79 to 2.95 Å and 8 Sc at 3.11 to 3.75 Å", "Pd": "8 Sc at 2.72 to 2.97 Å [cube]", "Ga1": "8 Sc at 2.75 to 2.99 Å and 3 Ga (2 at 3.19 and 1 at 3.33 Å)", "Ga2": "11 Sc at 2.86 to 3.37 Å and 1 Ga at 3.33 Å [anticuboctahedron]", "Ga3": "9 Sc at 2.79 to 3.37 Å and 2 Ga at 3.19 Å"}, "shortest_distances_of_other_pairs_Å": {"Pd–Pd": 3.44, "Pd–Ga": 3.55}, "lowest_mixture_of_other_formulas": [{"formula": "Sc3Ga2", "space_group": "I4/mcm", "share_of_atoms": 0.75, "formation_energy_eV_per_atom": -0.643, "structure_is_from": "the Materials Project"}, {"formula": "Sc2Pd", "space_group": "Fd-3m", "share_of_atoms": 0.15, "formation_energy_eV_per_atom": -0.662, "structure_is_from": "the Materials Project"}, {"formula": "ScPd", "space_group": "Pm-3m", "share_of_atoms": 0.1, "formation_energy_eV_per_atom": -0.908, "structure_is_from": "the Materials Project"}], "energy_above_that_mixture_meV_per_atom": 101}, "structure": {"cell": {"a": 8.423, "b": 4.741, "c": 10.332, "beta": 107.91}, "sites": [["Sc", "2e", 0.041, 0.25, 0.4115], ["Sc", "2e", 0.2568, 0.25, 0.9979], ["Sc", "2e", 0.3662, 0.25, 0.3323], ["Sc", "2e", 0.3992, 0.25, 0.6276], ["Sc", "2e", 0.6595, 0.25, 0.1894], ["Sc", "2e", 0.844, 0.25, 0.8263], ["Pd", "2e", 0.5537, 0.25, 0.9005], ["Ga", "2e", 0.1195, 0.25, 0.7117], ["Ga", "2e", 0.7184, 0.25, 0.5268], ["Ga", "2e", 0.9729, 0.25, 0.1175]], "relaxed_in": "r²SCAN", "before_relaxation": {"source": "a calculated one from the Alexandria database", "space_group": "P2_1/m", "cell": {"a": 8.42, "b": 4.778, "c": 10.383, "beta": 108.37}, "sites": [["Sc", "2e", 0.0415, 0.25, 0.4126], ["Sc", "2e", 0.2567, 0.25, 0.9992], ["Sc", "2e", 0.366, 0.25, 0.3335], ["Sc", "2e", 0.3997, 0.25, 0.6284], ["Sc", "2e", 0.6618, 0.25, 0.1918], ["Sc", "2e", 0.8423, 0.25, 0.8269], ["Pd", "2e", 0.5513, 0.25, 0.9025], ["Ga", "2e", 0.1169, 0.25, 0.7106], ["Ga", "2e", 0.7198, 0.25, 0.526], ["Ga", "2e", 0.9744, 0.25, 0.1191]]}}, "notes_on_the_results": {"notes": ["The magnetic order is undecided, since the lowest states are too close to rank with confidence."]}, "run_times": {"relaxation_and_ground_state": ["The learned potential PET-MAD, first guess at the structure, which DFT may not use (20 atoms): 13 s on 4 vCPUs (Intel Xeon).", "r²SCAN single point (20 atoms, 30 k-points, spin-polarised): 33 s on 4 vCPUs (Intel Xeon).", "r²SCAN single point, 39 runs: from 9 s (20 atoms, 120 k-points, light settings) to 4.2 min (40 atoms, 60 k-points, spin-polarised, light settings) on 16 vCPUs, summing to 55 min.", "r²SCAN relaxation (20 atoms, 96 k-points, spin-polarised, 7 steps): 77 s on 16 vCPUs (Intel Xeon).", "r²SCAN single point, 12 runs (spin-polarised, light settings): from 2.7 min to 10 min (both of those: 40 atoms, 60 k-points) on 16 vCPUs (Intel Xeon), summing to 64 min.", "r²SCAN single point with band energies (20 atoms, 240 k-points, bands at 191 k-points, spin-polarised): 1.7 min on 16 vCPUs (Intel Xeon).", "Together these used 33 vCPU-hours."]}}